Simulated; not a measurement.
{"series": "The resistivity of foreign atoms on the Al site 4i (number 1) of CuAl", "what_changes": "the foreign element", "about": "These values are gathered from the members' own records, and the series may have further members that aren't given here. A pair of members is compared in the methods that have both. The methods disagree on it if two put it in opposite orders, each by more than any stated margin, and it's otherwise too close to tell if one is within that margin. Signs are counted likewise. A percentage is null where the mean size is within the margin. Agreement between methods doesn't show that they're right.", "quantities": [{"quantity": "the added resistivity in the dilute limit, in µΩ·cm per at.%, as a mean over directions", "methods_and_checks": ["The cold residual resistivity of a lone relaxed defect, by plane-wave PAW DFT, with no spin–orbit coupling. This method passed its lab check on elemental metals. The main method differed from the measured residual resistivities of 67 solutes and vacancies, in 12 elemental metals, by 30% on average, where our limit for passing is 35%. The 6 vacancies were off by a factor of 1.6 on average (5 too high), and the 12 solutes in cobalt by a factor of 1.6 on average (11 too low). The worst was a magnetic solute, too low by a factor of 4.9 in r²SCAN, but within a quarter in three other functionals. The main method differed from 6 less certain values, among them Ru's only two, by a factor of 2.3 on average. We found no measurement for Rh, Ir or a compound."], "members": [{"member": "N bound to a vacancy on the Al site 4i (number 1)", "note": "A host atom has moved 0.93 Å from its site, so the method is less reliable for it. In r²SCAN it lies 0.5 eV above two separate defects, N bound to a vacancy on the Cu site 4i (number 1) and Cu on the Al site 4i (number 1), so it's probably only metastable against parting into those.", "r²SCAN": 24.7, "PBEsol": 23.6, "RPBE": 23.2, "LAK": 25.1}, {"member": "F bound to a vacancy on the Al site 4i (number 1)", "note": "In r²SCAN it's only metastable, since the same atoms are 0.33 eV lower as a pair: F at a vacancy of Cu, near Cu on the Al site 4i (number 1). Another form lies within 0.04 eV, and may be the real one.", "r²SCAN": 20.9, "PBEsol": 19.9, "RPBE": 19.6, "LAK": 21.1}, {"member": "Mg", "r²SCAN": 2.09, "PBEsol": 1.9, "RPBE": 1.99, "LAK": 2.09}, {"member": "Si", "r²SCAN": 2.01, "PBEsol": 1.96, "RPBE": 2.44, "LAK": 2.06}, {"member": "Cl bound to a vacancy on the Al site 4i (number 1)", "r²SCAN": 23.7, "PBEsol": 23.0, "RPBE": 22.9, "LAK": 24.0}, {"member": "Ti", "r²SCAN": 24.4, "PBEsol": 24.9, "RPBE": 24.1, "LAK": 24.3}, {"member": "Co", "note": "Its final runs have a smearing of 0.03 eV, in place of our usual 0.1, unless this note says otherwise. In r²SCAN it lies 0.9 eV above two separate defects, Co on the Cu site 4i (number 1) and Cu on the Al site 4i (number 1), so it's probably only metastable against parting into those. The functionals differ widely here. A magnetic defect's scattering depends on how near each puts its spin-split levels to the Fermi level, so the first one's value is no surer than the others'.", "r²SCAN": 6.35, "PBEsol": 17.6, "RPBE": 13.7}, {"member": "Ni", "note": "In r²SCAN it lies 0.9 eV above two separate defects, Ni on the Cu site 4i (number 1) and Cu on the Al site 4i (number 1), so it's probably only metastable against parting into those.", "r²SCAN": 7.3, "PBEsol": 6.73, "RPBE": 6.5, "LAK": 7.2}, {"member": "Ru", "note": "In r²SCAN it lies 1.4 eV above two separate defects, Ru on the Cu site 4i (number 2) and Cu on the Al site 4i (number 1), so it's probably only metastable against parting into those.", "r²SCAN": 26.0, "PBEsol": 24.4, "RPBE": 23.7, "LAK": 26.2}, {"member": "W", "note": "In r²SCAN it lies 0.5 eV above two separate defects, W on the Cu site 4i (number 2) and Cu on the Al site 4i (number 1), so it's probably only metastable against parting into those.", "r²SCAN": 41.8, "PBEsol": 42.2, "RPBE": 40.5, "LAK": 39.9}], "agreement": {"margin": 0.1, "PBEsol against r²SCAN": {"on_each_member's_sign": {"agree": 10, "disagree": 0}, "on_each_pair's_order": {"agree": 41, "disagree": 3, "too_close_to_tell": 1}, "mean_difference": 0.694, "mean_absolute_difference_as_percent_of_the_mean_size": 9.7, "mean_absolute_difference_in_changes_between_members_as_percent_of_their_mean_size": 20.3}, "RPBE against r²SCAN": {"on_each_member's_sign": {"agree": 10, "disagree": 0}, "on_each_pair's_order": {"agree": 41, "disagree": 3, "too_close_to_tell": 1}, "mean_difference": -0.062, "mean_absolute_difference_as_percent_of_the_mean_size": 9.0, "mean_absolute_difference_in_changes_between_members_as_percent_of_their_mean_size": 16.3}, "LAK against r²SCAN": {"on_each_member's_sign": {"agree": 9, "disagree": 0}, "on_each_pair's_order": {"agree": 35, "disagree": 0, "too_close_to_tell": 1}, "mean_difference": -0.106, "mean_absolute_difference_as_percent_of_the_mean_size": 1.9, "mean_absolute_difference_in_changes_between_members_as_percent_of_their_mean_size": 4.2}}}]}